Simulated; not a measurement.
{"formula": "YbRuGe", "space_group": "P4/nmm", "property": "band gap", "method": {"name": "HSE06, without phonons or spin–orbit coupling", "program": "dft", "known_error": "In our tests HSE06 closed several narrow gaps, of up to 0.3 eV, and an optical one of 0.75 eV. A zero can also be false where the real crystal has a lower symmetry."}, "notes": ["The remaining notes are on the crystal's structure and ground state.", "r²SCAN binds trivalent Yb too weakly, by about 0.6 eV for each Yb atom beyond its usual error, and divalent YbCl₂ by 0.4, in our tests against measurement. It also puts Yb's filled 4f levels too high, which narrows the gap of a compound of divalent Yb or closes it."], "caution": "Some of these results are doubtful; see the notes after them.", "structure": {"origin_choice": 2, "cell": {"a": 4.295, "c": 6.44}, "sites": [["Yb", "2c", 0.25, 0.25, 0.3125], ["Ru", "2a", 0.75, 0.25, 0], ["Ge", "2c", 0.25, 0.25, 0.8006]], "relaxed_in": "r²SCAN", "starting_structure": "a calculated one from the Alexandria database"}, "values": {"band_gap_eV": 0.0}, "ground_state": {"method": "r²SCAN", "program": "dft", "energy_above_hull_meV_per_atom": 0, "band_gap_eV": 0.0, "band_gap_with_spin_orbit_eV": 0.0, "magnetic_order": "ferromagnetic", "kind_of_order_is_decided_in_this_method": false}, "notes_on_the_results": {"notes": ["Neither spin has a gap at the Fermi level in HSE06.", "The moments change markedly in HSE06: one on Yb is 0.00 μB, against 0.21 μB in r²SCAN.", "The remaining notes are on the crystal's structure and ground state.", "Learned potentials relaxed some other structures of this formula and put them higher, and DFT didn't calculate them, so one may still be lower.", "The magnetic order is undecided, since the lowest states are too close to rank with confidence. DFT often gives a metal weak moments that the real one lacks, so this one's may not be real.", "Spin–orbit coupling takes the ground state's density of states at the Fermi level from 1.19 to 2.19 per eV per atom. So large a change may come from a sharp peak, and is then unreliable.", "Spin–orbit coupling takes the ground state's largest spin moment from 0.22 to 0.14 μB."]}, "run_times": {"this_property": ["HSE06 single point with band energies (6 atoms, 245 k-points, bands at 12 k-points, spin-polarised): 4.0 min on 16 vCPUs (AMD EPYC)."]}}